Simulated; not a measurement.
{"formula": "FePdPtZn", "space_group": "I-4m2", "property": "magnetic ground state among collinear orders", "method": {"name": "r²SCAN", "program": "dft", "known_error": "On metals of V to Ni other than oxides and halides in our tests, it told rightly whether a magnet has a net moment or is an antiferromagnet in 82 of 96, made strong magnets' net moments 14% too large on average, and gave moments to 13 of 22 that have no magnetic order. Its competing phases and elements may have used any of our builds. Put on one zero, their energies agreed within 0.13 meV per atom in nine of ten, but about one magnetic run in fifty ended in another state."}, "notes": ["The moments are spins alone, and a site's is that within a sphere whose radius is about 0.4 of its atom's shortest bond.", "The values with spin–orbit coupling rest on a further run, with no atom moved and the spins started along c. All the others leave it out.", "Moments that are too large can reverse the polarisation's sign, as they do in iron.", "r²SCAN puts the magnetic metals Cr, Fe and Co too low in energy beside many of their compounds, so one that has been made can seem unstable, most of all where that element is among its competing phases.", "In our tests r²SCAN made most magnetic metals' net moments too large, a few by over half. A weak moment can be several times too large, and even a large one may not be real."], "caution": "Some of these results are doubtful; see the notes after them.", "values": {"magnetic_order": "ferromagnetic", "kind_of_order_is_decided_in_this_method": true, "net_moment_μB_per_formula_unit": 3.86, "magnetisation_T": 0.8, "site_moments_μB": {"Fe": 3.42, "Pd": 0.24, "Pt": 0.3}, "spin_polarisation_at_fermi_level_percent": -39, "with_spin_orbit": {"sizes_of_spin_moments_μB": {"Fe": 3.41, "Pd": 0.24, "Pt": 0.29}, "net_spin_moment_μB_per_formula_unit": 3.84}, "without_it_on_the_same_k_points": {"sizes_of_spin_moments_μB": {"Fe": 3.42, "Pd": 0.24, "Pt": 0.3}, "net_spin_moment_μB_per_formula_unit": 3.86}, "list_of_orders_from_another_structure_or_filling": [{"order": "parallel spins", "energy_meV_per_magnetic_atom": 0}, {"order": "spins opposed in 2/3 of the Fe–Fe pairs at 4.30 Å and 1/3 at 6.08 Å", "energy_meV_per_magnetic_atom": 18.2}, {"order": "spins opposed in half of the Fe–Fe pairs at 4.30 Å and all at 6.08 Å", "energy_meV_per_magnetic_atom": 40}, {"order": "spins opposed in 2/3 of the Fe–Fe pairs at 4.30 Å and none at 6.08 Å", "energy_meV_per_magnetic_atom": 45}]}, "structure": {"cell": {"a": 3.991, "c": 7.031}, "sites": [["Fe", "2a", 0, 0, 0], ["Pd", "2c", 0, 0.5, 0.25], ["Pt", "2d", 0, 0.5, 0.75], ["Zn", "2b", 0, 0, 0.5]], "relaxed_in": "r²SCAN", "starting_structure": "a calculated one from the Alexandria database"}, "ground_state": {"method": "r²SCAN", "program": "dft", "energy_above_hull_meV_per_atom": 44}, "notes_on_the_results": {"notes": ["By their coarse meshes of k-points, the list's energies can be several meV off.", "The runs in the list of orders had another structure, spin state or filling of the orbitals than the ground state, so their energies don't measure the coupling of its spins.", "The polarisation is averaged over about 0.1 eV, and is negative since it favours the minority spin.", "The crystal's relaxation began in space group F-43m with 4 atoms in the primitive cell, and didn't keep that symmetry.", "This is the lowest state found from six collinear starts. The list's distances and energies, per Fe, are from rougher runs with fewer k-points, on the structure to which parallel spins first relaxed. One opposed order ends in a cell of another shape, which differs from this one by a strain of up to 21%, and lies 122 meV per Fe above this state. That isn't a coupling of the spins. The list leaves out further states, from +49 up.", "Parallel spins gain 122 meV per Fe by a distortion that changes the crystal's symmetry, to which an opposed order led."]}}